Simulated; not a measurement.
{"material": "LaS on SiGe(110)", "family": "metallic compounds on silicon and germanium", "design": {"semiconductor": "SiGe", "face": "(110)", "contact": "LaS"}, "name": "LaS on SiGe(110)", "semiconductor": "SiGe", "semiconductor_face": "(110)", "contact": "LaS", "contact_structure": "relaxed from COD 1539531", "contact_space_group": "Fm-3m", "spin": "none, so any magnetic order is left out", "terminating_element": null, "segregated_element": null, "method": "Periodic cells of alternating semiconductor and contact, each with two interfaces and its own orientation of the contact, which takes the strain. The learned potential PET-MAD chose each cell's endings and arrangement. Our DFT code then relaxed all but the semiconductor's middle in r²SCAN (PAW, 480 eV). A barrier joins r²SCAN's Fermi level to the bulk's HSE06 band edges through the electrostatic potential in that middle, with spin–orbit coupling in the valence edge. It and the interface energy are means of the cell's two interfaces. The interface energy is against the bulk semiconductor and the strained contact, whose strain energy is the learned potential's, at the chemical potentials given, which are in the middle of any range that is left free, and against the pure element for any added atoms. That with no reservoir has each cell at the potentials that favour it least, of those that the two crystals allow. A relaxation has settled once its forces are under 0.12 eV/Å and the next step promises under 0.03 eV, or once they are under 0.35 eV/Å and two steps have gained under 0.03 eV.", "check_against_measurements": {"summary": "This method failed its comparison with measurements on such contacts. Against published barriers of 12 compound contacts on Si and Ge, half of them sputtered nitrides and most with one reading, it was 0.30 eV off (root mean square). The difference between two contacts was 0.36 eV off, which is worse than the 0.26 eV of predicting none, and had the right sign in only 7 of 18 pairs that differ by 0.2 eV or more. Three of the nitrides, including the worst miss, had an amorphous layer at the interface, which the calculation lacks, but it fails without them too. SiGe and interface energies are unchecked. So these values are this method's, and aren't known to be a real contact's.", "properties": {}}, "notes": ["every interface is clean and at 0 K; the search lets the outer 3 to 4 Å of each crystal mix, which for a reactive metal can take up most or all of the contact, as that may be only 11 Å thick", "the search is short and can miss the lowest arrangement, and the barriers have no image lowering or band bending", "the k-mesh is shifted to leave out the zone's centre, so states at a band's very edge aren't sampled; a negative barrier means that the Fermi level lies in the band, and its size is rough", "VASP supplied the band edges' small steps from the k-mesh to the true extrema, and the spin–orbit shift", "SiGe is an ordered crystal, which stands for the alloy with equal parts"], "caution": "Some of these results are doubtful; see the notes after them.", "electron_barrier_eV": 0.93, "hole_barrier_eV": 0.1, "hse06_band_gap_eV": 1.03, "interface_energy_J_per_m2": 0.72, "interface_energy_with_no_reservoir_J_per_m2": 0.72, "values_are": "means over the cells", "cells_without_a_result": 0, "barrier_standard_error_eV": 0.1, "barrier_standard_error_is": "from the 0.14 eV by which such a contact's cells usually scatter", "chemical_potentials_against_the_elements_eV": {"Si": 0.01, "Ge": 0.01, "La": -2.44, "S": -2.44}, "cells": [{"contact_face": "(100)", "contact_strains_percent": [-0.1, -5.8], "area_angstrom2": 65.2, "formula": "Ge43La20S20Si41", "electron_barrier_eV": 0.93, "hole_barrier_eV": 0.11, "interface_energy_J_per_m2": 0.52, "k_mesh": [6, 2, 1], "largest_force_eV_per_angstrom": 0.061, "relaxation_settled": true, "thickest_mixed_layer_angstrom": 0.0, "contact_atoms": 40, "contact_atoms_over_3.6_angstrom_from_the_semiconductors": 28, "structure_from_the_learned_potential": {"lattice_angstrom": [[0.0, 5.545, 0.0], [-11.762, 0.0, 0.0], [-0.963, -2.781, 43.938]], "species": ["S", "S", "S", "S", "La", "La", "La", "La", "S", "S", "S", "S", "La", "La", "La", "La", "Ge", "Si", "Si", "Ge", "Si", "Ge", "Si", "Ge", "Ge", "Ge", "Si", "Si", "Si", "Si", "Si", "Ge", "Ge", "Ge", "Si", "Si", "Si", "Ge", "Ge", "Ge", "Si", "Si", "Si", "Ge", "Ge", "Ge", "Si", "Si", "Si", "Ge", "Ge", "Ge", "Si", "Si", "Si", "Ge", "Ge", "Ge", "Si", "Si", "Si", "Ge", "Ge", "Ge", "Si", "Si", "Si", "Ge", "Ge", "Ge", "Si", "Si", "Si", "Ge", "Ge", "Ge", "Ge", "Ge", "Ge", "Si", "Si", "Si", "Si", "Si", "Si", "Ge", "Ge", "Ge", "Ge", "Ge", "Si", "Si", "Ge", "Si", "Ge", "Si", "Ge", "Ge", "Si", "Ge", "La", "La", "La", "La", "S", "S", "S", "S", "La", "La", "La", "La", "S", "S", "S", "S", "La", "La", "La", "La", "S", "S", "S", "S"], "cartesian_positions_angstrom": [[-7.274, 0.73, -17.94], [-1.394, 0.696, -17.942], [-4.329, 3.47, -17.917], [-10.21, 3.496, -17.917], [-1.388, 3.47, -18.02], [-10.213, 0.723, -18.018], [-7.268, 3.498, -18.02], [-4.331, 0.697, -18.014], [-1.38, 3.401, -15.168], [-7.259, 3.571, -15.17], [-10.231, 0.759, -15.121], [-4.344, 0.656, -15.122], [-10.186, 3.547, -14.565], [-4.313, 3.405, -14.541], [-1.408, 0.613, -14.167], [-7.297, 0.835, -14.162], [-0.025, 4.145, -11.903], [-5.898, 2.802, -11.882], [-2.018, 2.675, -11.852], [-7.868, 4.281, -11.862], [-9.72, 2.706, -11.78], [-3.852, 4.288, -11.779], [-0.004, 5.493, -9.89], [-5.882, 1.43, -9.865], [-1.947, 1.388, -9.823], [-9.803, 1.356, -9.811], [-7.831, 5.54, -9.827], [-3.921, 5.572, -9.8], [-5.879, 2.771, -7.866], [-9.803, 2.765, -7.86], [-1.951, 2.769, -7.86], [-11.755, 4.167, -7.874], [-7.836, 4.165, -7.857], [-3.918, 4.164, -7.849], [0.001, -0.005, -5.895], [-7.841, -0.005, -5.886], [-3.919, -0.0, -5.883], [-1.956, 1.393, -5.888], [-9.799, 1.389, -5.886], [-5.879, 1.391, -5.893], [-9.802, 2.772, -3.921], [-5.881, 2.772, -3.921], [-1.96, 2.772, -3.921], [0.0, 4.158, -3.921], [-7.841, 4.158, -3.921], [-3.921, 4.158, -3.921], [-7.841, 0.0, -1.96], [-3.921, 0.0, -1.96], [0.0, 0.0, -1.96], [-9.802, 1.386, -1.96], [-5.881, 1.386, -1.96], [-1.96, 1.386, -1.96], [-5.881, 2.772, 0.0], [-1.96, 2.772, 0.0], [-9.802, 2.772, 0.0], [-7.841, 4.158, 0.0], [-3.921, 4.158, 0.0], [0.0, 4.158, 0.0], [-3.921, 0.0, 1.96], [0.0, 0.0, 1.96], [-7.841, 0.0, 1.96], [-5.881, 1.386, 1.96], [-1.96, 1.386, 1.96], [-9.802, 1.386, 1.96], [-1.96, 2.772, 3.921], [-9.802, 2.772, 3.921], [-5.881, 2.772, 3.921], [-3.921, 4.158, 3.921], [0.0, 4.158, 3.921], [-7.841, 4.158, 3.921], [-0.001, -0.003, 5.888], [-7.846, -0.001, 5.885], [-3.923, -0.006, 5.89], [-1.961, 1.385, 5.882], [-9.803, 1.39, 5.891], [-5.882, 1.386, 5.884], [-7.845, 4.16, 7.85], [-11.763, 4.156, 7.853], [-3.923, 4.153, 7.858], [-1.962, 2.761, 7.85], [-5.887, 2.766, 7.851], [-9.805, 2.764, 7.868], [-7.848, 5.534, 9.823], [-3.93, 5.536, 9.829], [-11.762, 5.534, 9.827], [-1.969, 1.381, 9.816], [-5.883, 1.388, 9.82], [-9.803, 1.385, 9.844], [-11.764, 4.112, 11.764], [-7.856, 4.15, 11.783], [-1.98, 2.764, 11.776], [-5.884, 2.788, 11.78], [-3.923, 4.196, 11.826], [-9.8, 2.711, 11.861], [-5.947, 1.494, 13.76], [-7.776, 5.431, 13.809], [-1.968, 1.544, 13.823], [-0.102, 5.42, 13.82], [-3.887, 5.57, 13.84], [-9.732, 1.382, 13.884], [-8.227, 3.361, 16.151], [-2.342, 3.625, 16.161], [-5.32, 0.65, 16.526], [-11.203, 0.757, 16.58], [-5.288, 3.44, 17.098], [-11.158, 3.514, 17.109], [-8.25, 0.612, 17.147], [-2.376, 0.815, 17.152], [-5.297, 3.47, 19.995], [-8.24, 0.692, 20.002], [-2.361, 0.727, 20.003], [-11.177, 3.491, 20.006], [-11.184, 0.719, 19.897], [-5.303, 0.699, 19.9], [-2.357, 3.503, 19.927], [-8.237, 3.462, 19.93], [-8.235, 3.477, 22.96], [-5.295, 0.699, 22.958], [-2.354, 3.479, 22.959], [-11.176, 0.711, 22.958], [-5.298, 3.472, 22.962], [-2.358, 0.708, 22.963], [-11.179, 3.484, 22.966], [-8.239, 0.705, 22.962]]}, "structure_relaxed_in_r2scan": {"lattice_angstrom": [[0.0, 5.545, 0.0], [-11.762, 0.0, 0.0], [-0.981, -2.776, 43.903]], "species": ["S", "S", "S", "S", "La", "La", "La", "La", "S", "S", "S", "S", "La", "La", "La", "La", "Ge", "Si", "Si", "Ge", "Si", "Ge", "Si", "Ge", "Ge", "Ge", "Si", "Si", "Si", "Si", "Si", "Ge", "Ge", "Ge", "Si", "Si", "Si", "Ge", "Ge", "Ge", "Si", "Si", "Si", "Ge", "Ge", "Ge", "Si", "Si", "Si", "Ge", "Ge", "Ge", "Si", "Si", "Si", "Ge", "Ge", "Ge", "Si", "Si", "Si", "Ge", "Ge", "Ge", "Si", "Si", "Si", "Ge", "Ge", "Ge", "Si", "Si", "Si", "Ge", "Ge", "Ge", "Ge", "Ge", "Ge", "Si", "Si", "Si", "Si", "Si", "Si", "Ge", "Ge", "Ge", "Ge", "Ge", "Si", "Si", "Ge", "Si", "Ge", "Si", "Ge", "Ge", "Si", "Ge", "La", "La", "La", "La", "S", "S", "S", "S", "La", "La", "La", "La", "S", "S", "S", "S", "La", "La", "La", "La", "S", "S", "S", "S"], "cartesian_positions_angstrom": [[-7.265, 0.727, -17.957], [-1.384, 0.695, -17.955], [-4.319, 3.465, -17.891], [-10.199, 3.5, -17.89], [-1.379, 3.469, -18.009], [-10.205, 0.728, -18.012], [-7.26, 3.499, -18.013], [-4.324, 0.692, -18.015], [-1.37, 3.402, -15.147], [-7.248, 3.572, -15.152], [-10.208, 0.783, -15.096], [-4.331, 0.636, -15.1], [-10.164, 3.57, -14.547], [-4.282, 3.388, -14.546], [-1.385, 0.617, -14.003], [-7.261, 0.832, -13.999], [-0.013, 4.126, -11.918], [-5.891, 2.846, -11.91], [-2.053, 2.698, -11.858], [-7.923, 4.274, -11.859], [-9.724, 2.654, -11.795], [-3.853, 4.34, -11.807], [-0.008, 5.478, -9.889], [-5.886, 1.457, -9.893], [-1.955, 1.388, -9.838], [-9.818, 1.356, -9.804], [-7.838, 5.552, -9.829], [-3.934, 5.582, -9.798], [-5.885, 2.769, -7.868], [-9.806, 2.772, -7.854], [-1.954, 2.759, -7.86], [-11.766, 4.165, -7.868], [-7.835, 4.173, -7.859], [-3.923, 4.16, -7.855], [0.001, -0.002, -5.892], [-7.842, -0.003, -5.883], [-3.92, -0.007, -5.886], [-1.96, 1.39, -5.885], [-9.801, 1.393, -5.887], [-5.88, 1.389, -5.894], [-9.802, 2.772, -3.921], [-5.881, 2.772, -3.921], [-1.96, 2.772, -3.921], [0.0, 4.158, -3.921], [-7.841, 4.158, -3.921], [-3.921, 4.158, -3.921], [-7.841, 0.0, -1.96], [-3.921, 0.0, -1.96], [0.0, 0.0, -1.96], [-9.802, 1.386, -1.96], [-5.881, 1.386, -1.96], [-1.96, 1.386, -1.96], [-5.881, 2.772, 0.0], [-1.96, 2.772, 0.0], [-9.802, 2.772, 0.0], [-7.841, 4.158, 0.0], [-3.921, 4.158, 0.0], [0.0, 4.158, 0.0], [-3.921, 0.0, 1.96], [0.0, 0.0, 1.96], [-7.841, 0.0, 1.96], [-5.881, 1.386, 1.96], [-1.96, 1.386, 1.96], [-9.802, 1.386, 1.96], [-1.96, 2.772, 3.921], [-9.802, 2.772, 3.921], [-5.881, 2.772, 3.921], [-3.921, 4.158, 3.921], [0.0, 4.158, 3.921], [-7.841, 4.158, 3.921], [0.002, -0.003, 5.885], [-7.842, -0.003, 5.884], [-3.92, -0.007, 5.891], [-1.96, 1.383, 5.881], [-9.801, 1.388, 5.89], [-5.88, 1.384, 5.882], [-7.839, 4.16, 7.848], [-11.761, 4.161, 7.851], [-3.92, 4.153, 7.86], [-1.958, 2.762, 7.845], [-5.882, 2.761, 7.85], [-9.8, 2.768, 7.863], [-7.842, 5.526, 9.824], [-3.919, 5.534, 9.832], [-11.753, 5.539, 9.82], [-1.964, 1.389, 9.816], [-5.874, 1.385, 9.821], [-9.792, 1.386, 9.838], [-11.742, 4.114, 11.758], [-7.837, 4.146, 11.794], [-1.964, 2.771, 11.778], [-5.86, 2.79, 11.778], [-3.909, 4.221, 11.854], [-9.784, 2.695, 11.863], [-5.947, 1.529, 13.785], [-7.738, 5.433, 13.822], [-1.915, 1.554, 13.831], [-0.099, 5.38, 13.834], [-3.875, 5.599, 13.876], [-9.728, 1.36, 13.902], [-8.258, 3.366, 16.017], [-2.384, 3.628, 16.037], [-5.357, 0.629, 16.516], [-11.233, 0.784, 16.549], [-5.311, 3.418, 17.082], [-11.184, 3.541, 17.09], [-8.267, 0.608, 17.136], [-2.388, 0.819, 17.147], [-5.305, 3.466, 20.0], [-8.249, 0.69, 19.998], [-2.369, 0.728, 20.005], [-11.185, 3.495, 20.007], [-11.191, 0.723, 19.878], [-5.311, 0.694, 19.882], [-2.364, 3.502, 19.938], [-8.244, 3.461, 19.94], [-8.243, 3.479, 22.943], [-5.302, 0.704, 22.947], [-2.361, 3.48, 22.945], [-11.184, 0.71, 22.946], [-5.302, 3.476, 22.944], [-2.362, 0.707, 22.949], [-11.183, 3.481, 22.948], [-8.242, 0.707, 22.944]]}}, {"contact_face": "(100)", "contact_strains_percent": [5.3, -0.7], "area_angstrom2": 108.7, "formula": "Ge65La30S30Si65", "electron_barrier_eV": 0.93, "hole_barrier_eV": 0.1, "interface_energy_J_per_m2": 0.93, "k_mesh": [4, 2, 1], "largest_force_eV_per_angstrom": 0.099, "relaxation_settled": true, "thickest_mixed_layer_angstrom": 0.0, "contact_atoms": 60, "contact_atoms_over_3.6_angstrom_from_the_semiconductors": 42, "structure_from_the_learned_potential": {"lattice_angstrom": [[-7.841, 5.545, 0.0], [-3.921, -11.089, 0.0], [-0.024, 1.836, 41.481]], "species": ["La", "La", "La", "La", "La", "La", "S", "S", "S", "S", "S", "S", "S", "S", "S", "S", "S", "S", "La", "La", "La", "La", "La", "La", "Ge", "Si", "Si", "Ge", "Si", "Ge", "Ge", "Si", "Ge", "Si", "Ge", "Si", "Ge", "Si", "Ge", "Si", "Si", "Ge", "Ge", "Si", "Si", "Si", "Ge", "Si", "Ge", "Si", "Si", "Ge", "Ge", "Ge", "Si", "Si", "Si", "Si", "Si", "Ge", "Ge", "Ge", "Ge", "Ge", "Si", "Si", "Si", "Si", "Si", "Ge", "Ge", "Ge", "Ge", "Ge", "Si", "Si", "Si", "Si", "Si", "Ge", "Ge", "Ge", "Ge", "Ge", "Si", "Si", "Si", "Si", "Si", "Ge", "Ge", "Ge", "Ge", "Ge", "Si", "Si", "Si", "Si", "Si", "Ge", "Ge", "Ge", "Ge", "Ge", "Si", "Si", "Si", "Si", "Si", "Ge", "Ge", "Ge", "Ge", "Ge", "Si", "Si", "Si", "Si", "Si", "Ge", "Ge", "Ge", "Ge", "Ge", "Ge", "Ge", "Ge", "Si", "Si", "Ge", "Si", "Ge", "Si", "Si", "Si", "Ge", "Si", "Ge", "Si", "Ge", "Si", "Ge", "Si", "Ge", "Si", "Ge", "Ge", "Si", "Ge", "Si", "Ge", "Si", "Si", "Ge", "La", "La", "La", "La", "La", "La", "S", "S", "S", "S", "S", "S", "S", "S", "S", "S", "S", "S", "La", "La", "La", "La", "La", "La", "La", "La", "La", "La", "La", "La", "S", "S", "S", "S", "S", "S"], "cartesian_positions_angstrom": [[-4.906, -7.674, -17.864], [-2.941, -2.131, -17.852], [-6.864, -3.984, -17.834], [-10.793, -5.825, -17.836], [-4.896, 1.531, -17.83], [-8.844, -0.251, -17.84], [-1.947, 0.632, -17.731], [-3.953, -4.887, -17.735], [-9.808, -3.037, -17.756], [-7.854, -6.769, -17.746], [-7.83, 2.501, -17.716], [-5.907, -1.219, -17.717], [-2.94, -2.122, -15.057], [-4.899, -7.684, -15.06], [-10.708, -5.76, -15.003], [-6.954, -4.038, -15.0], [-8.98, -0.141, -15.008], [-4.786, 1.417, -14.991], [-9.813, -2.918, -14.623], [-7.864, -6.911, -14.626], [-5.876, -1.249, -14.38], [-7.852, 2.505, -14.313], [-1.929, 0.532, -14.2], [-3.967, -4.745, -14.202], [-7.75, -1.467, -11.915], [-5.932, 2.953, -11.88], [-2.038, -2.918, -11.868], [-3.814, -1.239, -11.879], [-5.937, -8.34, -11.871], [-3.903, -6.917, -11.88], [-8.03, 4.274, -11.837], [-5.665, -2.847, -11.821], [-7.828, -6.728, -11.732], [-9.778, -2.845, -11.688], [-5.892, 1.437, -9.95], [-7.816, -0.044, -9.944], [-1.952, -4.204, -9.842], [-3.926, 0.033, -9.856], [-2.002, 1.466, -9.827], [-3.877, -5.64, -9.84], [-0.078, 0.015, -9.826], [-5.788, -4.174, -9.809], [-9.82, -4.195, -9.746], [-7.807, -5.501, -9.745], [-5.887, 2.761, -7.914], [-1.964, -2.798, -7.882], [-7.823, -1.377, -7.911], [-5.854, -2.763, -7.867], [-3.906, -1.357, -7.881], [-5.881, -8.313, -7.83], [-9.796, -2.775, -7.824], [-7.854, 4.152, -7.872], [-3.914, -6.937, -7.829], [-7.838, -6.928, -7.821], [-3.924, -0.003, -5.892], [-7.84, -5.54, -5.87], [-0.001, -0.013, -5.894], [-3.915, -5.54, -5.879], [-7.835, -0.012, -5.913], [-5.874, -4.147, -5.891], [-5.882, 1.399, -5.911], [-1.952, -4.153, -5.892], [-1.959, 1.382, -5.878], [-9.8, -4.161, -5.868], [-5.881, -8.317, -3.921], [-5.881, -2.772, -3.921], [-9.802, -2.772, -3.921], [-1.96, -2.772, -3.921], [-5.881, 2.772, -3.921], [-3.921, -1.386, -3.921], [-7.841, -6.931, -3.921], [-7.841, 4.158, -3.921], [-3.921, -6.931, -3.921], [-7.841, -1.386, -3.921], [-3.921, -5.545, -1.96], [-3.921, 0.0, -1.96], [-7.841, 0.0, -1.96], [-11.762, -5.545, -1.96], [-7.841, -5.545, -1.96], [-1.96, 1.386, -1.96], [-5.881, -4.158, -1.96], [-9.802, -4.158, -1.96], [-1.96, -4.158, -1.96], [-5.881, 1.386, -1.96], [-1.96, -2.772, 0.0], [-5.881, -8.317, 0.0], [-5.881, 2.772, 0.0], [-9.802, -2.772, 0.0], [-5.881, -2.772, 0.0], [-3.921, -6.931, 0.0], [-3.921, -1.386, 0.0], [-7.841, -1.386, 0.0], [-7.841, 4.158, 0.0], [-7.841, -6.931, 0.0], [-11.762, -5.545, 1.96], [-3.921, -5.545, 1.96], [-7.841, -5.545, 1.96], [-7.841, 0.0, 1.96], [-3.921, 0.0, 1.96], [-1.96, -4.158, 1.96], [-1.96, 1.386, 1.96], [-5.881, 1.386, 1.96], [-9.802, -4.158, 1.96], [-5.881, -4.158, 1.96], [-9.802, -2.772, 3.921], [-1.96, -2.772, 3.921], [-5.881, -2.772, 3.921], [-5.881, 2.772, 3.921], [-5.881, -8.317, 3.921], [-7.841, 4.158, 3.921], [-3.921, -6.931, 3.921], [-7.841, -6.931, 3.921], [-7.841, -1.386, 3.921], [-3.921, -1.386, 3.921], [-7.849, -0.005, 5.893], [-0.005, 0.003, 5.871], [-3.927, -0.015, 5.896], [-7.841, -5.542, 5.879], [-3.919, -5.558, 5.914], [-9.8, -4.15, 5.89], [-1.966, -4.148, 5.91], [-5.877, -4.156, 5.89], [-5.885, 1.379, 5.877], [-1.964, 1.382, 5.868], [-7.849, 4.156, 7.822], [-7.846, -6.942, 7.827], [-3.944, -1.397, 7.873], [-5.886, -8.323, 7.824], [-5.892, 2.771, 7.829], [-7.837, -1.364, 7.878], [-9.785, -2.767, 7.864], [-3.914, -6.926, 7.912], [-5.894, -2.804, 7.88], [-1.977, -2.789, 7.914], [-11.74, -5.505, 9.744], [-1.994, 1.343, 9.746], [-4.014, 0.008, 9.828], [-9.72, -4.181, 9.804], [-7.812, -5.648, 9.838], [-5.94, 1.459, 9.826], [-7.862, 0.024, 9.854], [-5.889, -4.212, 9.839], [-3.91, -5.595, 9.947], [-1.986, -4.114, 9.949], [-5.876, -8.4, 11.688], [-7.848, 4.355, 11.731], [-4.126, -1.282, 11.834], [-9.604, -2.86, 11.817], [-7.845, -6.931, 11.875], [-5.955, 2.738, 11.871], [-7.753, -1.253, 11.872], [-5.977, -2.93, 11.864], [-2.027, -2.601, 11.879], [-3.846, -7.025, 11.912], [-7.905, -4.76, 14.202], [-5.872, 0.525, 14.205], [-3.949, -3.047, 14.31], [-9.814, -1.259, 14.38], [-7.884, 4.163, 14.629], [-5.912, -8.48, 14.629], [-8.729, 1.404, 14.999], [-5.081, -5.697, 14.995], [-10.898, -4.05, 15.0], [-2.888, -0.229, 14.999], [-4.923, 3.393, 15.058], [-6.883, -2.132, 15.054], [-9.855, -1.228, 17.719], [-3.937, -3.053, 17.72], [-7.878, 4.31, 17.754], [-7.9, -4.898, 17.734], [-5.913, -8.592, 17.755], [-5.894, 0.621, 17.742], [-4.95, -5.802, 17.829], [-8.842, 1.521, 17.844], [-2.978, -0.292, 17.835], [-10.809, -3.995, 17.838], [-6.891, -2.14, 17.852], [-4.934, 3.401, 17.865], [-5.917, 0.627, 20.747], [-3.942, -3.064, 20.733], [-9.832, -1.214, 20.73], [-7.878, -4.917, 20.739], [-5.906, -8.61, 20.739], [-7.871, 4.321, 20.746], [-4.937, -5.832, 20.724], [-10.816, -3.989, 20.743], [-4.932, 3.398, 20.762], [-2.971, -0.289, 20.733], [-8.855, 1.555, 20.744], [-6.897, -2.144, 20.753]]}, "structure_relaxed_in_r2scan": {"lattice_angstrom": [[-7.841, 5.545, 0.0], [-3.921, -11.089, 0.0], [-0.017, 1.836, 41.494]], "species": ["La", "La", "La", "La", "La", "La", "S", "S", "S", "S", "S", "S", "S", "S", "S", "S", "S", "S", "La", "La", "La", "La", "La", "La", "Ge", "Si", "Si", "Ge", "Si", "Ge", "Ge", "Si", "Ge", "Si", "Ge", "Si", "Ge", "Si", "Ge", "Si", "Si", "Ge", "Ge", "Si", "Si", "Si", "Ge", "Si", "Ge", "Si", "Si", "Ge", "Ge", "Ge", "Si", "Si", "Si", "Si", "Si", "Ge", "Ge", "Ge", "Ge", "Ge", "Si", "Si", "Si", "Si", "Si", "Ge", "Ge", "Ge", "Ge", "Ge", "Si", "Si", "Si", "Si", "Si", "Ge", "Ge", "Ge", "Ge", "Ge", "Si", "Si", "Si", "Si", "Si", "Ge", "Ge", "Ge", "Ge", "Ge", "Si", "Si", "Si", "Si", "Si", "Ge", "Ge", "Ge", "Ge", "Ge", "Si", "Si", "Si", "Si", "Si", "Ge", "Ge", "Ge", "Ge", "Ge", "Si", "Si", "Si", "Si", "Si", "Ge", "Ge", "Ge", "Ge", "Ge", "Ge", "Ge", "Ge", "Si", "Si", "Ge", "Si", "Ge", "Si", "Si", "Si", "Ge", "Si", "Ge", "Si", "Ge", "Si", "Ge", "Si", "Ge", "Si", "Ge", "Ge", "Si", "Ge", "Si", "Ge", "Si", "Si", "Ge", "La", "La", "La", "La", "La", "La", "S", "S", "S", "S", "S", "S", "S", "S", "S", "S", "S", "S", "La", "La", "La", "La", "La", "La", "La", "La", "La", "La", "La", "La", "S", "S", "S", "S", "S", "S"], "cartesian_positions_angstrom": [[-4.914, -7.675, -17.837], [-2.947, -2.134, -17.821], [-6.875, -3.988, -17.807], [-10.808, -5.82, -17.81], [-4.906, 1.533, -17.802], [-8.854, -0.258, -17.821], [-1.956, 0.632, -17.744], [-3.96, -4.893, -17.754], [-9.82, -3.046, -17.748], [-7.859, -6.768, -17.737], [-7.835, 2.495, -17.7], [-5.912, -1.221, -17.693], [-2.941, -2.127, -15.041], [-4.919, -7.674, -15.045], [-10.696, -5.774, -14.994], [-6.987, -4.03, -14.988], [-8.98, -0.153, -15.02], [-4.821, 1.413, -14.99], [-9.847, -2.9, -14.551], [-7.867, -6.925, -14.565], [-5.868, -1.265, -14.36], [-7.858, 2.497, -14.272], [-1.92, 0.532, -14.097], [-4.004, -4.754, -14.113], [-7.71, -1.468, -11.891], [-5.955, 2.986, -11.868], [-2.048, -2.919, -11.854], [-3.815, -1.215, -11.87], [-5.944, -8.323, -11.885], [-3.862, -6.937, -11.888], [-8.058, 4.294, -11.842], [-5.638, -2.866, -11.838], [-7.837, -6.735, -11.691], [-9.733, -2.831, -11.636], [-5.887, 1.453, -9.948], [-7.806, -0.035, -9.918], [-1.946, -4.215, -9.841], [-3.922, 0.055, -9.849], [-1.995, 1.482, -9.827], [-3.871, -5.645, -9.83], [-0.082, 0.022, -9.815], [-5.776, -4.176, -9.814], [-9.814, -4.209, -9.727], [-7.803, -5.49, -9.715], [-5.89, 2.778, -7.903], [-1.969, -2.795, -7.881], [-7.818, -1.383, -7.899], [-5.851, -2.758, -7.865], [-3.904, -1.354, -7.882], [-5.882, -8.307, -7.82], [-9.798, -2.769, -7.813], [-7.857, 4.151, -7.868], [-3.909, -6.942, -7.821], [-7.831, -6.929, -7.808], [-3.923, -0.003, -5.892], [-7.839, -5.536, -5.864], [-0.005, -0.01, -5.892], [-3.919, -5.538, -5.878], [-7.838, -0.005, -5.908], [-5.87, -4.146, -5.895], [-5.878, 1.396, -5.913], [-1.953, -4.152, -5.894], [-1.957, 1.38, -5.877], [-9.798, -4.165, -5.867], [-5.881, -8.317, -3.921], [-5.881, -2.772, -3.921], [-9.802, -2.772, -3.921], [-1.96, -2.772, -3.921], [-5.881, 2.772, -3.921], [-3.921, -1.386, -3.921], [-7.841, -6.931, -3.921], [-7.841, 4.158, -3.921], [-3.921, -6.931, -3.921], [-7.841, -1.386, -3.921], [-3.921, -5.545, -1.96], [-3.921, 0.0, -1.96], [-7.841, 0.0, -1.96], [-11.762, -5.545, -1.96], [-7.841, -5.545, -1.96], [-1.96, 1.386, -1.96], [-5.881, -4.158, -1.96], [-9.802, -4.158, -1.96], [-1.96, -4.158, -1.96], [-5.881, 1.386, -1.96], [-1.96, -2.772, 0.0], [-5.881, -8.317, 0.0], [-5.881, 2.772, 0.0], [-9.802, -2.772, 0.0], [-5.881, -2.772, 0.0], [-3.921, -6.931, 0.0], [-3.921, -1.386, 0.0], [-7.841, -1.386, 0.0], [-7.841, 4.158, 0.0], [-7.841, -6.931, 0.0], [-11.762, -5.545, 1.96], [-3.921, -5.545, 1.96], [-7.841, -5.545, 1.96], [-7.841, 0.0, 1.96], [-3.921, 0.0, 1.96], [-1.96, -4.158, 1.96], [-1.96, 1.386, 1.96], [-5.881, 1.386, 1.96], [-9.802, -4.158, 1.96], [-5.881, -4.158, 1.96], [-9.802, -2.772, 3.921], [-1.96, -2.772, 3.921], [-5.881, -2.772, 3.921], [-5.881, 2.772, 3.921], [-5.881, -8.317, 3.921], [-7.841, 4.158, 3.921], [-3.921, -6.931, 3.921], [-7.841, -6.931, 3.921], [-7.841, -1.386, 3.921], [-3.921, -1.386, 3.921], [-7.848, -0.005, 5.892], [-0.002, 0.008, 5.864], [-3.929, -0.011, 5.892], [-7.843, -5.54, 5.878], [-3.922, -5.551, 5.908], [-9.794, -4.148, 5.894], [-1.962, -4.15, 5.913], [-5.878, -4.154, 5.893], [-5.882, 1.379, 5.876], [-1.96, 1.379, 5.866], [-7.837, 4.157, 7.808], [-7.836, -6.945, 7.821], [-3.943, -1.397, 7.867], [-5.883, -8.316, 7.813], [-5.888, 2.779, 7.82], [-7.831, -1.358, 7.881], [-9.778, -2.761, 7.865], [-3.904, -6.931, 7.898], [-5.896, -2.798, 7.88], [-1.976, -2.769, 7.903], [-11.732, -5.494, 9.716], [-1.982, 1.33, 9.726], [-4.013, 0.017, 9.816], [-9.706, -4.18, 9.813], [-7.801, -5.65, 9.83], [-5.925, 1.477, 9.825], [-7.852, 0.05, 9.848], [-5.876, -4.22, 9.84], [-3.894, -5.583, 9.916], [-1.975, -4.096, 9.947], [-5.823, -8.382, 11.635], [-7.848, 4.349, 11.692], [-4.147, -1.259, 11.84], [-9.569, -2.872, 11.837], [-7.794, -6.945, 11.887], [-5.956, 2.759, 11.884], [-7.748, -1.222, 11.867], [-5.98, -2.926, 11.854], [-2.044, -2.565, 11.87], [-3.8, -7.019, 11.886], [-7.941, -4.764, 14.114], [-5.858, 0.521, 14.093], [-3.95, -3.058, 14.27], [-9.802, -1.276, 14.361], [-7.886, 4.15, 14.567], [-5.947, -8.46, 14.548], [-8.758, 1.4, 14.998], [-5.078, -5.711, 15.007], [-10.925, -4.042, 14.989], [-2.873, -0.242, 14.99], [-4.939, 3.403, 15.044], [-6.879, -2.136, 15.039], [-9.853, -1.232, 17.694], [-3.935, -3.061, 17.693], [-7.877, 4.31, 17.744], [-7.898, -4.903, 17.743], [-5.917, -8.602, 17.736], [-5.894, 0.622, 17.752], [-4.949, -5.812, 17.804], [-8.842, 1.522, 17.815], [-2.984, -0.29, 17.807], [-10.811, -4.002, 17.806], [-6.891, -2.14, 17.82], [-4.938, 3.4, 17.836], [-5.917, 0.627, 20.761], [-3.953, -3.066, 20.731], [-9.835, -1.214, 20.734], [-7.876, -4.915, 20.75], [-5.914, -8.612, 20.744], [-7.87, 4.318, 20.755], [-4.939, -5.836, 20.726], [-10.815, -3.992, 20.744], [-4.928, 3.396, 20.767], [-2.973, -0.296, 20.738], [-8.855, 1.553, 20.742], [-6.893, -2.144, 20.754]]}}], "notes_on_the_results": {"notes": ["at hole barriers under 0.13 eV the Fermi level is inside r²SCAN's own valence band, whose holes may hold the barrier up"]}, "run_times": ["structure search with the learned potential PET-MAD, 4 runs (78 to 190 atoms): 215 to 850 s each on 16 vCPUs (Intel Xeon).", "r²SCAN relaxation in our DFT code, 2 runs (124 to 190 atoms): 107 to 214 s each on 16 vCPUs (AMD EPYC, Intel Xeon).", "r²SCAN single point in our DFT code (124 atoms): 589 s on 16 vCPUs (Intel Xeon).", "r²SCAN single point in our DFT code (190 atoms): 182 s on 60 vCPUs (AMD EPYC)."]}